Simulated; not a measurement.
{"material": "Hf0.5Zr0.5O2 with Ce on 12.5% of the cation sites, as a (001) film at -2% biaxial strain", "wanted": "its permittivity, stiffness and piezoelectric constants", "series": ["Hf0.5Zr0.5O2 with n Ce on cation sites, in a cell of 32 formula units, as a (001) film at -2% strain: the number n changes", "Hf0.5Zr0.5O2 with 4 X on cation sites, in a cell of 32 formula units, as a (001) film at -2% strain: the element X changes", "Hf0.5Zr0.5O2 with 4 Ce on cation sites, in a cell of 32 formula units, as a (001) film: the strain changes", "Fluorite oxides with 4 Ce on cation sites, in a cell of 32 formula units, as a (001) film at -2% strain: the host changes"], "method": "Plane-wave PAW DFT in our DFT code, at 0 K, in a neutral periodic cell of 32 formula units, Hf14Zr14Ce4O64, with a smooth cutoff centred at 570 eV (510 in HSE06). Structures were searched with the learned potential PET-MAD, and relaxed on the forces of r²SCAN+rVV10. The cations are in one fixed quasi-random arrangement. The search for the tetragonal phase leans against forms in which Hf and Zr lose their eighth bond, so such a form can lie lower. The film is a bulk cell with no surfaces, whose plane is held at this strain from the same composition's stress-free polar phase (positive is tensile). It can stretch and shear out of that plane. The other phases are clamped to that plane, each in the lowest of the orientations that fit it best. One that wasn't found may last in an orientation that fits less well. Values in r²SCAN, PBEsol and LDA are each relaxed again in that functional, on its own lattice. Gaps are between the last filled and the first empty level on four k-points that include Γ, after a search for lower electronic states, and HSE06's are on the r²SCAN+rVV10 structures. Optical permittivities and Born charges are by perturbation theory, on k-points that our DFT code refines. The ions' harmonic response, the stiffness and the Berry phases are by finite differences on the k-point (¼, ¼, ¼).", "definitions": "Permittivities are relative and at fixed strain, stiffnesses are at fixed field, and piezoelectric constants are the proper ones. All are those of one domain, with no part from moving walls, hopping defects or a change of phase. Axes 1, 2 and 3 are x, y and z, which lie along or near each cell's a, b and c. In the polar phase a is the long axis, and c points along the polarisation as counted from the fluorite structure. The tetragonal phase has a cell like the fluorite's, and its fourfold axis is that of its largest shift, which is usually a. d33f is along the normal of the film, with the plane across it clamped. A mean is a third of the trace. Stiffnesses are the slopes of the stress in the strained state, and C13 is that of σ3. The effective polar frequency is that at which one vibration with all the Born charges' strength would give the ions' part of the permittivity. The shifts are means along axis 3, for a field or a strain along it, and linearity is tested only there. Coordinations are Hoppe's effective ones.", "known_errors": ["Mean errors of r²SCAN+rVV10 against measurements at room temperature, with marks that were set beforehand: monoclinic and polar fluorites' static permittivity, 17% on 4 values (mark 25%); bulk yttria-stabilised zirconia's static permittivity, 21% on 4 values (mark 20%) and 44% on 1 change with doping, which misses; doped tetragonal and cubic films' static permittivity, 41% on 6 values (mark 25%), which misses; yttria-stabilised zirconia's optical permittivity, 9% on 1 value (mark 10%).", "For HfO2 and its alloys alone, the sizes were off by these amounts: static permittivity −31 to +145% (8 values).", "For ZrO2 and its alloys alone, the sizes were off by these amounts: static permittivity −11 to +27% (6 values); optical permittivity +9% (1 value).", "Laboratories differ by up to about half on these permittivities. Stiffnesses, piezoelectric constants, strained films and uncompensated vacancies weren't checked against measurements.", "Against denser k-meshes, in one or two doped cells, the semilocal permittivities, stiffnesses and e33 moved by 0.2% at most, and the shears' e by under 2%, but the one k-point splits tetragonal HfO2's two equal principal values by up to 6%.", "In 16 polar cells VASP, along our DFT code's patterns of shifts, differed on average by 2.9% in the ions' part of ε33, 3.7% in e33 and 0.6% in C33.", "In 3 doped hafnias, the standard deviation between two or three quasi-random arrangements was 0 to 2% in the monoclinic phase's mean static permittivity, 1 to 5% in the polar one's, 18 to 39% in the tetragonal one's and 7 to 43% in e33.", "In 5 doped zirconias, the standard deviation between two or three quasi-random arrangements was 0 to 1% in the monoclinic phase's mean static permittivity, 1 to 10% in the polar one's, 2 to 7% in the tetragonal one's and 3 to 32% in e33."], "doubts": ["Some of these results are doubtful; see the notes after them."], "phases": {"polar orthorhombic (Pca2₁)": {"mean_static_permittivity": {"r²SCAN+rVV10": 24.0, "r²SCAN": 24.5, "PBEsol": 25.4, "LDA": 24.4}, "static_permittivity_normal_to_the_film": {"r²SCAN+rVV10": 26.9, "r²SCAN": 27.3, "PBEsol": 28.1, "LDA": 27.3}, "static_permittivity_11_22_33": {"r²SCAN+rVV10": [20.7, 24.4, 26.9], "r²SCAN": [21.2, 25.0, 27.3], "PBEsol": [22.0, 26.2, 28.1], "LDA": [20.9, 25.1, 27.3]}, "mean_optical_permittivity": {"r²SCAN+rVV10": 5.17, "r²SCAN": 5.15, "PBEsol": 5.67, "LDA": 5.67}, "e33_C_per_m2": {"r²SCAN+rVV10": -0.97, "r²SCAN": -0.75, "PBEsol": -0.85, "LDA": -1.05}, "e31_C_per_m2": {"r²SCAN+rVV10": -0.67, "r²SCAN": -0.8, "PBEsol": -0.55, "LDA": -0.32}, "e32_C_per_m2": {"r²SCAN+rVV10": -1.57, "r²SCAN": -1.5, "PBEsol": -1.47, "LDA": -1.47}, "e15_C_per_m2": {"r²SCAN+rVV10": 0.04, "r²SCAN": 0.01, "PBEsol": 0.07, "LDA": 0.13}, "e24_C_per_m2": {"r²SCAN+rVV10": 0.8, "r²SCAN": 0.79, "PBEsol": 0.85, "LDA": 0.89}, "d33f_pm_per_V": {"r²SCAN+rVV10": -2.38, "r²SCAN": -1.83, "PBEsol": -2.12, "LDA": -2.5}, "C11_C22_C33_GPa": {"r²SCAN+rVV10": [425, 396, 416], "r²SCAN": [413, 398, 417], "PBEsol": [409, 385, 406], "LDA": [436, 404, 428]}, "C23_C13_C12_GPa": {"r²SCAN+rVV10": [156, 148, 193], "r²SCAN": [155, 141, 185], "PBEsol": [154, 147, 188], "LDA": [164, 164, 204]}, "C44_C55_C66_GPa": {"r²SCAN+rVV10": [90, 93, 135], "r²SCAN": [88, 88, 131], "PBEsol": [83, 86, 127], "LDA": [86, 92, 134]}, "gap_eV": {"r²SCAN+rVV10": 2.4, "r²SCAN": 2.35, "PBEsol": 2.1, "LDA": 2.16, "HSE06": 4.0}, "lattice_constants_A": {"r²SCAN+rVV10": [5.183, 4.991, 5.197], "r²SCAN": [5.199, 5.003, 5.209], "PBEsol": [5.171, 4.985, 5.191], "LDA": [5.125, 4.949, 5.154]}, "what_explains_them_in_r²SCAN+rVV10": {"angles_deg": [89.5, 90.0, 90.0], "volume_per_cation_site_A3": 33.61, "density_g_per_cm3": 8.277, "by_element": {"Ce": {"coordination": 6.8, "bond_A": 2.256, "bader_charge_e": 2.41, "mean_born_charge_e": 5.56, "shift_against_O_pm_per_MV_per_cm": 1.17, "shift_against_O_pm_per_percent_of_strain": -1.32}, "Hf": {"coordination": 6.8, "bond_A": 2.122, "bader_charge_e": 2.72, "mean_born_charge_e": 5.31, "shift_against_O_pm_per_MV_per_cm": 0.81, "shift_against_O_pm_per_percent_of_strain": -0.78}, "Zr": {"coordination": 6.8, "bond_A": 2.133, "bader_charge_e": 2.68, "mean_born_charge_e": 5.4, "shift_against_O_pm_per_MV_per_cm": 0.87, "shift_against_O_pm_per_percent_of_strain": -0.79}, "O": {"coordination": 3.4, "bond_A": 2.137, "bader_charge_e": -1.33, "mean_born_charge_e": -2.69}}, "mean_stress_in_the_plane_GPa": -9.3, "anions'_mean_polar_shift_A": 0.277, "effective_polar_frequency_per_cm": 307, "ions'_part_of_the_permittivity_33": {"linear": 21.7, "between fields of ±1 MV/cm": 21.7}, "with_the_ions_clamped": {"e33_C_per_m2": 0.67, "C33_GPa": 445}, "ions'_part_of_e33_C_per_m2": {"linear": -1.65, "between strains of ±0.5%": -1.66}}}, "tetragonal (P4₂/nmc)": {"orientation": "It has its fourfold axis along the film's normal.", "mean_static_permittivity": {"r²SCAN+rVV10": 51.8, "r²SCAN": 33.2, "PBEsol": 51.4, "LDA": 39.3}, "static_permittivity_normal_to_the_film": {"r²SCAN+rVV10": 20.6, "r²SCAN": 20.7, "PBEsol": 22.3, "LDA": 22.7}, "static_permittivity's_principal_values": {"r²SCAN+rVV10": [20.6, 57.1, 77.8], "r²SCAN": [20.7, 34.0, 45.0], "PBEsol": [22.3, 56.6, 75.4], "LDA": [22.7, 43.4, 51.8]}, "mean_optical_permittivity": {"r²SCAN+rVV10": 5.21, "r²SCAN": 5.11, "PBEsol": 5.74, "LDA": 5.76}, "gap_eV": {"r²SCAN+rVV10": 2.58, "r²SCAN": 2.44, "PBEsol": 2.29, "LDA": 2.35, "HSE06": 4.06}, "lattice_constants_A": {"r²SCAN+rVV10": [5.183, 4.991, 5.241], "r²SCAN": [5.199, 5.003, 5.336], "PBEsol": [5.171, 4.985, 5.217], "LDA": [5.125, 4.949, 5.151]}, "share_of_Hf_and_Zr_with_eight_bonds_of_those_that_vacancies_allow": {"r²SCAN+rVV10": 1.0, "r²SCAN": 0.21, "PBEsol": 1.0, "LDA": 1.0}, "what_explains_them_in_r²SCAN+rVV10": {"angles_deg": [89.9, 90.1, 90.0], "volume_per_cation_site_A3": 33.89, "density_g_per_cm3": 8.207, "by_element": {"Ce": {"coordination": 7.6, "bond_A": 2.296, "bader_charge_e": 2.42, "mean_born_charge_e": 5.43, "shift_against_O_pm_per_MV_per_cm": 0.55}, "Hf": {"coordination": 6.5, "bond_A": 2.134, "bader_charge_e": 2.73, "mean_born_charge_e": 5.38, "shift_against_O_pm_per_MV_per_cm": 0.68}, "Zr": {"coordination": 6.7, "bond_A": 2.152, "bader_charge_e": 2.69, "mean_born_charge_e": 5.46, "shift_against_O_pm_per_MV_per_cm": 0.52}, "O": {"coordination": 3.3, "bond_A": 2.16, "bader_charge_e": -1.34, "mean_born_charge_e": -2.71}}, "mean_stress_in_the_plane_GPa": -3.0, "anions'_mean_tetragonal_shift_along_a_b_c_A": [0.04, 0.03, 0.25], "effective_polar_frequency_per_cm": 194, "ions'_part_of_the_permittivity_33": {"linear": 15.6, "between fields of ±1 MV/cm": 15.6}}}, "monoclinic (P2₁/c)": {"orientation": "It has its long axis (when stress-free) along the film's normal and its twofold axis in the film's plane.", "mean_static_permittivity": {"r²SCAN+rVV10": 21.0, "r²SCAN": 21.3, "PBEsol": 21.5, "LDA": 20.5}, "static_permittivity_normal_to_the_film": {"r²SCAN+rVV10": 18.6, "r²SCAN": 18.9, "PBEsol": 19.5, "LDA": 18.8}, "static_permittivity's_principal_values": {"r²SCAN+rVV10": [18.3, 19.7, 24.9], "r²SCAN": [18.5, 20.1, 25.4], "PBEsol": [19.3, 20.1, 24.9], "LDA": [18.7, 19.2, 23.6]}, "mean_optical_permittivity": {"r²SCAN+rVV10": 4.98, "r²SCAN": 4.95, "PBEsol": 5.43, "LDA": 5.45}, "gap_eV": {"r²SCAN+rVV10": 2.56, "r²SCAN": 2.55, "PBEsol": 2.28, "LDA": 2.31, "HSE06": 4.17}, "lattice_constants_A": {"r²SCAN+rVV10": [5.183, 4.991, 5.448], "r²SCAN": [5.199, 5.003, 5.47], "PBEsol": [5.171, 4.985, 5.444], "LDA": [5.125, 4.949, 5.39]}, "what_explains_them_in_r²SCAN+rVV10": {"angles_deg": [90.0, 98.4, 90.0], "volume_per_cation_site_A3": 34.85, "density_g_per_cm3": 7.981, "by_element": {"Ce": {"coordination": 6.5, "bond_A": 2.245, "bader_charge_e": 2.41, "mean_born_charge_e": 5.46, "shift_against_O_pm_per_MV_per_cm": 0.65}, "Hf": {"coordination": 6.6, "bond_A": 2.115, "bader_charge_e": 2.72, "mean_born_charge_e": 5.27, "shift_against_O_pm_per_MV_per_cm": 0.48}, "Zr": {"coordination": 6.6, "bond_A": 2.129, "bader_charge_e": 2.68, "mean_born_charge_e": 5.35, "shift_against_O_pm_per_MV_per_cm": 0.5}, "O": {"coordination": 3.3, "bond_A": 2.135, "bader_charge_e": -1.33, "mean_born_charge_e": -2.66}}, "mean_stress_in_the_plane_GPa": -7.1, "effective_polar_frequency_per_cm": 326, "ions'_part_of_the_permittivity_33": {"linear": 13.7, "between fields of ±1 MV/cm": 13.7}}}}, "changes": {"from": "Hf0.5Zr0.5O2 with Ce on 12.5% of the cation sites, as a (001) film at 0% biaxial strain", "the polar phase's static permittivity normal to the film": {"r²SCAN+rVV10": -0.8, "r²SCAN": -1.2, "PBEsol": -0.8, "LDA": -0.2, "methods_agree_on_the_sign": "too close to tell"}, "the polar phase's e33, in C/m²": {"r²SCAN+rVV10": 0.67, "r²SCAN": 0.7, "PBEsol": 0.66, "LDA": 0.63, "methods_agree_on_the_sign": "yes"}, "the polar phase's d33 with its plane clamped, in pm/V": {"r²SCAN+rVV10": 2.01, "r²SCAN": 2.02, "PBEsol": 2.03, "LDA": 1.93, "methods_agree_on_the_sign": "yes"}, "the monoclinic phase's static permittivity normal to the film, with its long axis (when stress-free) along the film's normal and its twofold axis in the film's plane": {"r²SCAN+rVV10": 1.2, "r²SCAN": 1.1, "PBEsol": 1.4, "LDA": 1.7, "methods_agree_on_the_sign": "yes"}}, "r²SCAN+rVV10_structure_of_the_polar_phase": {"cell_A": [[10.366, 0.0, 0.0], [0.0, 9.982, 0.0], [-0.002, 0.096, 10.394]], "fractional_positions": {"Ce": "0.9890 0.9998 0.9939; 0.7581 0.5001 0.7423; 0.4910 0.4991 0.4917; 0.5086 0.2467 0.2409", "Hf": "0.9852 0.9892 0.5021; 0.0175 0.7577 0.2512; 0.9865 0.4879 0.4955; 0.0176 0.2629 0.7477; 0.7354 0.7622 0.5013; 0.7354 0.2520 0.4980; 0.5166 0.7631 0.7593; 0.5161 0.7627 0.2499; 0.4853 0.4961 0.9983; 0.5142 0.2555 0.7499; 0.2643 0.9850 0.2550; 0.2332 0.7563 0.0005; 0.2303 0.7588 0.5032; 0.2353 0.2636 0.0010", "Zr": "0.0174 0.7564 0.7492; 0.9844 0.4901 0.0025; 0.0170 0.2579 0.2542; 0.7634 0.9914 0.7471; 0.7703 0.9863 0.2547; 0.7341 0.7624 0.0075; 0.7668 0.4894 0.2506; 0.7353 0.2627 0.9959; 0.4805 0.9885 0.0006; 0.4832 0.9850 0.5062; 0.2646 0.9903 0.7503; 0.2675 0.4894 0.7511; 0.2609 0.4945 0.2465; 0.2347 0.2569 0.5017", "O": "0.8651 0.8530 0.8722; 0.8812 0.8491 0.6240; 0.8722 0.8482 0.3774; 0.8790 0.8486 0.1314; 0.9363 0.5917 0.8251; 0.8230 0.5882 0.5504; 0.9354 0.5855 0.3133; 0.8162 0.5889 0.0696; 0.8762 0.3467 0.8761; 0.8855 0.3490 0.6183; 0.8694 0.3502 0.3748; 0.8826 0.3545 0.1266; 0.9314 0.0891 0.7990; 0.8149 0.0803 0.5606; 0.9384 0.0846 0.3216; 0.8137 0.0946 0.0777; 0.6172 0.9008 0.8786; 0.6301 0.8920 0.6284; 0.6198 0.8896 0.3801; 0.6293 0.8994 0.1305; 0.6766 0.6663 0.8402; 0.5881 0.6534 0.6012; 0.6738 0.6524 0.3336; 0.5661 0.6629 0.0764; 0.6102 0.3900 0.8756; 0.6323 0.3777 0.6222; 0.6278 0.3874 0.3710; 0.6336 0.3991 0.1184; 0.6859 0.1622 0.8130; 0.5653 0.1533 0.5702; 0.6866 0.1500 0.3259; 0.5691 0.1592 0.0506; 0.3676 0.8532 0.8785; 0.3812 0.8484 0.6294; 0.3680 0.8423 0.3783; 0.3801 0.8534 0.1271; 0.4350 0.5895 0.8211; 0.3170 0.5936 0.5746; 0.4296 0.5897 0.2998; 0.3155 0.5899 0.0624; 0.3680 0.3517 0.8732; 0.3779 0.3462 0.6273; 0.3595 0.3577 0.3723; 0.3776 0.3627 0.1157; 0.4299 0.0871 0.8191; 0.3147 0.0843 0.5718; 0.4315 0.0715 0.3283; 0.3219 0.0974 0.0833; 0.1231 0.8865 0.8698; 0.1309 0.8943 0.6238; 0.1185 0.8942 0.3770; 0.1381 0.8887 0.1299; 0.1846 0.6566 0.8224; 0.0673 0.6562 0.5716; 0.1809 0.6582 0.3271; 0.0671 0.6599 0.0739; 0.1202 0.3941 0.8750; 0.1317 0.3948 0.6246; 0.1169 0.3930 0.3745; 0.1318 0.3977 0.1238; 0.1759 0.1520 0.8334; 0.0677 0.1576 0.5719; 0.1867 0.1569 0.3226; 0.0732 0.1684 0.0800"}}, "notes_on_the_results": {"doubts": ["In r²SCAN the tetragonal cell has distorted with the cell's own period, and only 21% of the Hf and Zr that could have eight bonds keep them. That can halve its permittivity. The other methods are in a less distorted form.", "In every method the monoclinic cell lies 38 to 41% of the way from the pure phase to the tetragonal phase, so its permittivity can be far from an undistorted one's."]}, "run_times": ["one phase's search with PET-MAD, and its r²SCAN+rVV10 relaxations in our DFT code, 3 runs (96 atoms): 217 to 258 s each on 4 vCPUs (AMD EPYC).", "one phase's search with PET-MAD, and its r²SCAN+rVV10 relaxations in our DFT code, 3 runs (96 atoms): 190 to 460 s each on 8 vCPUs (AMD EPYC, Intel Xeon).", "one phase's r²SCAN+rVV10 relaxations in our DFT code as a clamped film, with starts and steps from PET-MAD, 3 runs (96 atoms): 216 to 1,485 s each on 8 vCPUs (AMD EPYC, Intel Xeon).", "r²SCAN+rVV10 relaxations and responses to fields and strains, for 3 phases, in our DFT code (96 atoms): 3,741 s on 16 vCPUs (Intel Xeon).", "the phases relaxed again in r²SCAN, in our DFT code, with steps from PET-MAD (96 atoms): 464 s on 8 vCPUs (Intel Xeon).", "r²SCAN relaxations and responses to fields and strains, for 3 phases, in our DFT code (96 atoms): 3,764 s on 16 vCPUs (Intel Xeon).", "the phases relaxed again in PBEsol, in our DFT code, with steps from PET-MAD (96 atoms): 242 s on 8 vCPUs (Intel Xeon).", "PBEsol relaxations and responses to fields and strains, for 3 phases, in our DFT code (96 atoms): 2,529 s on 16 vCPUs (Intel Xeon).", "the phases relaxed again in LDA, in our DFT code, with steps from PET-MAD (96 atoms): 290 s on 8 vCPUs (Intel Xeon).", "LDA relaxations and responses to fields and strains, for 3 phases, in our DFT code (96 atoms): 3,843 s on 16 vCPUs (Intel Xeon).", "HSE06 single points in our DFT code, with a search for lower electronic states (96 atoms): 39 s on one H100."]}